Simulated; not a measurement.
{"formula": "LaNi2Cu10", "space_group": "Fmmm", "property": "Bader charges", "method": {"name": "r²SCAN, with Bader's analysis of the density", "program": "our DFT code", "known_error": "In our tests on over 100 crystals, our DFT code's and VASP's mean charges of an element differed by 0.01 e in the median, and by about 0.3 e at most, in perchlorates, where our DFT code's match a calculation with all the electrons."}, "notes": ["Sites are numbered by element in the order of the structure's list, and are given only where an element's atoms differ by 0.05 e or more.", "A Bader charge is not an oxidation state: in a salt it's usually smaller, and in an alloy it also counts how the atoms share the space.", "Our own script averages the atoms' charges, and gives any maximum of the density on a bond between two like atoms of a non-metal or metalloid to those atoms.", "Electrons between the atoms, as in an electride, count as an atom's unless the density has a maximum there."], "values": {"mean_charges_e": {"La": 1.53, "Ni": -0.24, "Cu": -0.11}, "charges_of_unlike_sites_e": {"Cu1": -0.17, "Cu2": -0.17, "Cu3": -0.02}, "mean_basin_volumes_Å3": {"La": 19.4, "Ni": 12.2, "Cu": 12.7}}, "structure": {"cell": {"a": 4.801, "b": 11.871, "c": 11.961}, "sites": [["La", "4a", 0, 0, 0], ["Ni", "8e", 0.25, 0.25, 0], ["Cu", "8d", 0.25, 0, 0.25], ["Cu", "16m", 0, 0.1172, 0.384], ["Cu", "16m", 0, 0.1799, 0.1762]], "relaxed_in": "r²SCAN", "starting_structure": "a calculated one from the Alexandria database"}, "ground_state": {"method": "r²SCAN", "program": "our DFT code", "energy_above_hull_meV_per_atom": 43, "magnetic_order": "none"}, "run_times": {"this_property": ["Our DFT code, r²SCAN single point with Bader charges (13 atoms, 500 k-points): 24 s on 16 vCPUs (AMD EPYC)."]}}